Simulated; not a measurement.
{"formula": "La2Pt2Au", "space_group": "P4/mbm", "property": "relaxed structure and formation energy", "method": {"name": "r²SCAN", "program": "our DFT code", "known_error": "On alloys and other crystals with few anions or none in our tests, it missed measured formation enthalpies by 0.05 eV per atom and volumes by 1.5% on average. Its competing phases and elements may have used any of our builds. Put on one zero, their energies agreed within 0.13 meV per atom in nine of ten, but about one magnetic run in fifty ended in another state."}, "notes": ["A learned potential took the relaxation's first steps, and DFT finished it. No distortion of lower symmetry was looked for, except any that an order of spins or orbitals brings, so the crystal may be unstable against one.", "The values with spin–orbit coupling rest on a further run, with no atom moved. All the others leave it out. In our tests on six compounds, our DFT code and VASP differed by 0.01 eV per atom on average in the coupling's effect on the formation energy.", "The hull is built from a list of measured and predicted phases of these elements, in the same method. Most of those were relaxed by a learned potential and then loosely by DFT, which in a few left the potential's cell as it was.", "In our tests the cohesive energies of 22 transition metals missed by 0.4 eV per atom on average, and a compound carries its elements' errors in proportion.", "The states at the Fermi level are averaged over about 0.1 eV.", "The formation energy is relative to double hcp La, fcc Pt and fcc Au.", "Our list of phases has no other structure of this formula, so none was compared."], "values": {"formation_energy_eV_per_atom": -1.13, "energy_above_hull_meV_per_atom": 3, "cohesive_energy_eV_per_atom": 5.66, "band_gap_eV": 0.0, "states_at_fermi_level_per_eV_per_atom": 0.68, "unenhanced_sommerfeld_coefficient_mJ_per_K2_per_mol_of_atoms": 1.6, "density_g_per_cm3": 11.99, "volume_Å3_per_atom": 23.95, "magnetic_order": "none", "formation_energy_with_spin_orbit_eV_per_atom": -1.089, "band_gap_with_spin_orbit_eV": 0.0, "states_at_fermi_level_with_spin_orbit_per_eV_per_atom": 0.64, "dimensions_of_bonding": 3, "is_polar": false, "nearest_neighbours_Å": {"Pt–Pt": 2.87, "La–Pt": 2.92, "Pt–Au": 3.09}, "neighbours": {"La": "6 Pt (2 at 2.92 and 4 at 3.10 Å), 4 Au at 3.49 Å and 3 La (2 at 3.87 and 1 at 3.89 Å)", "Pt": "1 Pt at 2.87 Å, 6 La (2 at 2.92 and 4 at 3.10 Å) and 2 Au at 3.09 Å", "Au": "4 Pt at 3.09 Å and 8 La at 3.49 Å"}, "shortest_distances_of_other_pairs_Å": {"Au–Au": 3.87}, "lowest_mixture_of_other_formulas": [{"formula": "LaPtAu", "space_group": "Pnma", "share_of_atoms": 0.6, "formation_energy_eV_per_atom": -1.041, "structure_is_from": "our own calculations"}, {"formula": "LaPt", "space_group": "Cmcm", "share_of_atoms": 0.4, "formation_energy_eV_per_atom": -1.273, "structure_is_from": "the Materials Project"}], "energy_above_that_mixture_meV_per_atom": 3}, "structure": {"cell": {"a": 7.863, "c": 3.874}, "sites": [["La", "4g", 0.1747, 0.6747, 0], ["Pt", "4h", 0.3708, 0.8708, 0.5], ["Au", "2b", 0, 0, 0.5]], "relaxed_in": "r²SCAN", "before_relaxation": {"source": "a calculated one from the Alexandria database", "space_group": "P4/mbm", "cell": {"a": 7.896, "c": 3.881}, "sites": [["La", "4g", 0.1734, 0.6734, 0], ["Pt", "4h", 0.3702, 0.8702, 0.5], ["Au", "2b", 0, 0, 0.5]]}}, "notes_on_the_results": {"notes": ["The relaxed crystal is itself among the listed phases, one from Alexandria.", "No lower state came from starting with parallel or opposed spins."]}, "run_times": {"relaxation_and_ground_state": ["The learned potential PET-MAD, first guess at the structure, which DFT may not use (10 atoms): 12 s on 4 vCPUs (AMD EPYC).", "Our DFT code, r²SCAN single point, 9 runs (10 atoms): from 9 s (160 k-points, light settings) to 36 s (160 k-points, spin-polarised, light settings) on 4 vCPUs (AMD EPYC), summing to 2.7 min.", "Our DFT code, r²SCAN single point, 3 runs (20 atoms, 96 k-points, spin-polarised, light settings): 18 to 29 s each on 16 vCPUs (AMD EPYC), summing to 65 s.", "Our DFT code, r²SCAN relaxation (10 atoms, 160 k-points, 3 steps): 8 s on 16 vCPUs (AMD EPYC).", "Our DFT code, r²SCAN single point with band energies (10 atoms, 180 k-points, bands at 118 k-points): 15 s on 16 vCPUs (AMD EPYC).", "Our DFT code, r²SCAN single point with density of states (10 atoms, 108 k-points, 864-point k-mesh for the density of states): 32 s on 4 vCPUs (AMD EPYC).", "Our DFT code, r²SCAN+SOC single point with density of states (10 atoms, 108 k-points, 864-point k-mesh for the density of states): 39 s on 16 vCPUs (AMD EPYC).", "Together these used 48 vCPU-minutes."]}}